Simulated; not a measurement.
{"formula": "Hf2ZnSi2", "space_group": "C2/m", "property": "plasma frequency and Fermi velocity", "method": {"name": "r²SCAN", "program": "The DFT code and BoltzTraP2 26.3.1", "known_error": "In our tests on 28 metals, its plasma frequencies missed the measured ones by 13% in the median and were mostly too high, most of all in the magnets Fe and FeSn, at 1.7 and 2.6 times the measured."}, "notes": ["BoltzTraP2 interpolated the bands from 16681 irreducible k-points. The sums over the Fermi surface are at 300 K, without spin–orbit coupling. The plasma frequency is Drude's, unscreened. All electrons are taken to have one mean free path λ, which isn't calculated. Correlations that make electrons heavier are left out."], "structure": {"cell": {"a": 10.033, "b": 3.831, "c": 9.461, "beta": 116.28}, "sites": [["Hf", "4i", 0.0129, 0, 0.1787], ["Hf", "4i", 0.1933, 0, 0.6062], ["Zn", "4i", 0.294, 0, 0.1648], ["Si", "4i", 0.3643, 0, 0.9376], ["Si", "4i", 0.4651, 0, 0.6047]], "relaxed_in": "r²SCAN", "starting_structure": "a calculated one from the Alexandria database"}, "values": {"plasma_frequency_eV": 2.25, "rms_fermi_velocity_1e5_m_per_s": 3.56, "resistivity_times_mean_free_path_1e-16_ohm_m2": 41.0, "lowest_plasma_frequency_eV": 1.99, "highest_plasma_frequency_eV": 2.42, "resistivity_times_mean_free_path_along_best_axis_1e-16_ohm_m2": 37.9, "resistivity_times_mean_free_path_along_worst_axis_1e-16_ohm_m2": 45.1}, "ground_state": {"method": "r²SCAN", "program": "dft", "energy_above_hull_meV_per_atom": 70, "magnetic_order": "none"}, "notes_on_the_results": {"notes": ["The plasma frequency is 2.42 eV at 2° from the normal to the ab plane, 2.33 at 2° from a and 1.99 along b, with a root mean square of 2.25. On their own k-mesh, these sums have 0.25 states per eV and atom at the Fermi level.", "The resistivity times λ is 37.9 × 10⁻¹⁶ Ω m² at 7° from the normal to the ab plane, 40.6 at 7° from a and 45.1 along b, with a harmonic mean of 41.0."]}, "run_times": {"this_property": ["r²SCAN single point with band energies, 22 runs (10 atoms, 288 k-points): from 8 s (bands at 134 k-points) to 86 s (bands at 2,085 k-points) on 16 vCPUs, summing to 14 min.", "BoltzTraP2, band interpolation and Boltzmann transport, 4 runs (10 atoms, 6 bands): from 4 s (134 irreducible k-points) to 39 s (2,683 irreducible k-points) on 4 vCPUs (AMD EPYC), summing to 53 s.", "BoltzTraP2, band interpolation and Boltzmann transport, 2 runs (10 atoms, 6 bands): 3.0 min (7,921 irreducible k-points) and 16 min (16,681 irreducible k-points) on 32 vCPUs.", "Together these used 14 vCPU-hours."]}}